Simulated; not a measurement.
{"formula": "Sr2Ag17", "space_group": "R-3m", "property": "orbital make-up of the electronic states", "method": {"name": "r²SCAN, with Löwdin's projections of the states", "program": "our DFT code", "known_error": "In our tests on 61 crystals, our DFT code and VASP agreed within 0.05 eV on a centre and 1 point on a share nine times in ten, but another choice of orbitals often changes a share by 10 to 60% of itself, and typically moves a centre by 0.1 eV, or by 0.3 for an early metal's d and 0.7 for a metal's p."}, "notes": ["Our DFT code projects the states on free atoms' orbitals, made orthogonal by Löwdin's method, and our own script averages over energy, so counts and shares are approximate.", "A shell's centre is the mean energy of the middle 80% of its filled states, over all its element's atoms, and its marks are the means around their 10% and 90% points. Its count includes its share of the bonds, so a formally empty shell has one too.", "Energies are from the Fermi level, and states are counted down to −12 eV. A shell may have gaps between its marks, so its centre is a mean and needn't be a level. Weight in a distant band can pull a mark far out, and the centre too.", "Densities of states are of both spins, and are converged to about 5%, except beside narrow peaks and in dips. Those at the Fermi level are averaged over about 0.1 eV, so beside a steep edge they take in its tail.", "The empty d shell of Sr is projected on for the shares, and not for the counts.", "The d shell of Sr is wide enough to take in part of the neighbours' states, so its weight at the Fermi level can be too high."], "caution": "Some of these results are doubtful; see the notes after them.", "structure": {"cell": {"a": 9.654, "c": 14.141}, "sites": [["Sr", "6c", 0, 0, 0.3404], ["Ag", "6c", 0, 0, 0.0982], ["Ag", "9d", 0.5, 0, 0.5], ["Ag", "18f", 0.2977, 0, 0], ["Ag", "18h", 0.1668, 0.8332, 0.4866]], "relaxed_in": "r²SCAN", "starting_structure": "a calculated one from the Alexandria database"}, "values": {"filled_shells": {"Ag 4d": {"electrons_per_atom": 9.9, "centre_eV": -4.84, "lower_mark_eV": -6.1, "upper_mark_eV": -3.6}}, "states_at_the_fermi_level_per_eV_per_atom": 0.25, "mean_states_per_eV_per_atom_in_ranges_from_the_fermi_level": {"−1.5 to 0 eV": 0.26, "−0.3 to 0 eV": 0.25, "0 to 0.3 eV": 0.32, "0 to 1.5 eV": 0.38}, "shares_at_the_fermi_level_percent": {"Sr 4d": 15, "Ag 4d": 11, "the rest": 73}, "states_at_the_fermi_level_per_eV_per_atom_of_its_element": {"Sr 4d": 0.36, "Ag 4d": 0.032}}, "ground_state": {"method": "r²SCAN", "program": "our DFT code", "energy_above_hull_meV_per_atom": 6, "magnetic_order": "none"}, "notes_on_the_results": {"notes": ["Within 1.5 eV of the Fermi level the density of states, per eV and atom and averaged over about 0.1 eV, is highest (0.47) at +1.05 eV. Within 1.5 eV of the Fermi level it is lowest (0.22) at −1.25 eV.", "The rest of the states lies in shells that aren't named, such as most elements' outer s, or in no orbital, as between the atoms. At the Fermi level it is so large that the named shells are a poor description. Most metals' empty p shells aren't projected on, so their neighbours' counts and shares take in part of that weight."]}, "run_times": {"this_property": ["Our DFT code, r²SCAN single point with density of states, 2 runs (19 atoms, 5×5×5 k-mesh, 9×9×9 k-mesh for the density of states): 24 to 34 s each on 16 vCPUs (AMD EPYC).", "Of these, the runs added for the analysis of the shells (methods run: r²SCAN) used 6.4 vCPU-minutes.", "Of these, the runs added for the analysis of the Fermi level (methods run: r²SCAN) used 9.1 vCPU-minutes.", "A calculation may also rest on runs that weren't added for it."]}}